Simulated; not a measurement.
{"material": "amorphous Ti₀.₈Si₀.₂O₂ on GaN", "family": "amorphous insulators on GaN and silicon carbide", "design": {"channel": "GaN", "host": "Ti", "guest": "Si", "share": 0.2, "nitrogen": 0}, "what": "one periodic stack of amorphous Ti₀.₈Si₀.₂O₂ and GaN(0001), with two interfaces", "formula": "Ga120Ti28H18N120O79Si7", "method": "Quenched from the melt with the learned potential PET-MAD, and partly relaxed in r²SCAN with the channel's inner planes held. The barriers use this stack's line-up, HSE06 edges for the channel, and dielectric-dependent PBE0 edges for the vibrating glass. The channel is two mirrored halves, whose backs are capped with hydrogen and face each other across a gap.", "check_against_measurements": {"summary": "Barriers for holes were compared with 18 photoemission values from three groups, mostly of simple oxides on GaN. A change of insulator within one group's values was 0.63 eV off, against 1.03 eV for predicting no change, but among the metal oxides alone it was hardly better than predicting no change. Barriers for electrons failed the same check (1.6 eV off, no better than no change), and oxynitrides, the interface's own dipole and the other properties are unchecked.", "properties": {"barrier for holes": {"bar": "missed, with an error in a change of 0.63 eV, where 0.5 was allowed and predicting no change gives 1.03", "least_change_taken_as_resolved": "0.65 eV"}}, "failed": {"barrier for electrons": "an error in a change of 1.63 eV, against a bar of 0.50 and 1.60 for predicting no change"}}, "caveats": ["The hybrid's gaps of these glasses can miss those of real films by about 2 eV either way. Silica's is 9.9 eV against a measured 8.9 (Afanas'ev and Stesmans, 2000), and MgO's barriers on GaN are 2.3 eV for holes and 0.1 for electrons, against a measured 1.2 and 2.8 (Supardan and colleagues, 2019)."], "caution": "Some of these results are doubtful; see the notes after them.", "against_photoemission": "This very pair wasn't compared. In the check's TiO₂ on GaN, the insulator's conduction edge over the channel's valence edge is 0.53 eV above one group's measured value, and the barrier for holes is 0.34 eV above one group's measured value. This design may miss by another amount.", "quench_ps": 14.1, "barriers_ev": {"electrons": 0.284, "holes": 1.816}, "r2scan_gap_at_one_k_point_ev": 2.027, "largest_force_left_ev_angstrom": 0.062, "structure_from_learned_potential": {"lattice_angstrom": [[9.567, 5.524, 0.0], [-9.567, 5.524, 0.0], [0.0, 0.0, 46.014]], "sites_fractional": [["Ga", 0.9977, 0.5001, 0.6108], ["Ga", 0.1646, 0.8316, 0.6095], ["Ga", 0.001, 0.0004, 0.6076], ["Ga", 0.164, 0.3327, 0.6085], ["Ga", 0.3315, 0.6647, 0.6089], ["Ga", 0.3327, 0.1679, 0.6103], ["Ga", 0.497, 0.5007, 0.61], ["Ga", 0.6619, 0.8364, 0.6121], ["Ga", 0.4956, 0.9997, 0.6104], ["Ga", 0.6659, 0.3284, 0.6117], ["Ga", 0.8318, 0.6694, 0.61], ["Ga", 0.834, 0.1669, 0.6079], ["N", 0.1646, 0.666, 0.5957], ["N", 0.3285, 0.9997, 0.5959], ["N", 0.1669, 0.1678, 0.5951], ["N", 0.3304, 0.4988, 0.5948], ["N", 0.4954, 0.8332, 0.596], ["N", 0.5019, 0.3348, 0.5968], ["N", 0.6642, 0.6697, 0.5972], ["N", 0.8313, 0.9967, 0.5957], ["N", 0.6657, 0.1635, 0.5955], ["N", 0.83, 0.4999, 0.5975], ["N", 0.9997, 0.8331, 0.595], ["N", 0.9994, 0.3367, 0.5952], ["Ga", 0.1663, 0.6665, 0.5535], ["Ga", 0.3326, 0.9999, 0.5537], ["Ga", 0.1673, 0.167, 0.553], ["Ga", 0.3331, 0.5, 0.553], ["Ga", 0.4997, 0.8337, 0.5538], ["Ga", 0.5007, 0.3337, 0.5541], ["Ga", 0.6663, 0.6676, 0.5542], ["Ga", 0.8324, 0.9988, 0.5534], ["Ga", 0.6662, 0.1662, 0.5535], ["Ga", 0.8327, 0.4996, 0.5543], ["Ga", 0.0003, 0.8331, 0.5531], ["Ga", 0.0003, 0.3344, 0.5532], ["N", 0.0, 0.5, 0.5394], ["N", 0.1667, 0.8333, 0.5394], ["N", 0.0, 0.0, 0.5394], ["N", 0.1667, 0.3333, 0.5394], ["N", 0.3333, 0.6667, 0.5394], ["N", 0.3333, 0.1667, 0.5394], ["N", 0.5, 0.5, 0.5394], ["N", 0.6667, 0.8333, 0.5394], ["N", 0.5, 0.0, 0.5394], ["N", 0.6667, 0.3333, 0.5394], ["N", 0.8333, 0.6667, 0.5394], ["N", 0.8333, 0.1667, 0.5394], ["Ga", 0.0, 0.5, 0.4969], ["Ga", 0.1667, 0.8333, 0.4969], ["Ga", 0.0, 0.0, 0.4969], ["Ga", 0.1667, 0.3333, 0.4969], ["Ga", 0.3333, 0.6667, 0.4969], ["Ga", 0.3333, 0.1667, 0.4969], ["Ga", 0.5, 0.5, 0.4969], ["Ga", 0.6667, 0.8333, 0.4969], ["Ga", 0.5, 0.0, 0.4969], ["Ga", 0.6667, 0.3333, 0.4969], ["Ga", 0.8333, 0.6667, 0.4969], ["Ga", 0.8333, 0.1667, 0.4969], ["N", 0.1667, 0.6667, 0.483], ["N", 0.3333, 1.0, 0.483], ["N", 0.1667, 0.1667, 0.483], ["N", 0.3333, 0.5, 0.483], ["N", 0.5, 0.8333, 0.483], ["N", 0.5, 0.3333, 0.483], ["N", 0.6667, 0.6667, 0.483], ["N", 0.8333, 1.0, 0.483], ["N", 0.6667, 0.1667, 0.483], ["N", 0.8333, 0.5, 0.483], ["N", 0.0, 0.8333, 0.483], ["N", 1.0, 0.3333, 0.483], ["Ga", 0.1667, 0.6667, 0.4404], ["Ga", 0.3333, 1.0, 0.4404], ["Ga", 0.1667, 0.1667, 0.4404], ["Ga", 0.3333, 0.5, 0.4404], ["Ga", 0.5, 0.8333, 0.4404], ["Ga", 0.5, 0.3333, 0.4404], ["Ga", 0.6667, 0.6667, 0.4404], ["Ga", 0.8333, 1.0, 0.4404], ["Ga", 0.6667, 0.1667, 0.4404], ["Ga", 0.8333, 0.5, 0.4404], ["Ga", 0.0, 0.8333, 0.4404], ["Ga", 1.0, 0.3333, 0.4404], ["N", 0.0, 0.5, 0.4265], ["N", 0.1667, 0.8333, 0.4265], ["N", 0.0, 0.0, 0.4265], ["N", 0.1667, 0.3333, 0.4265], ["N", 0.3333, 0.6667, 0.4265], ["N", 0.3333, 0.1667, 0.4265], ["N", 0.5, 0.5, 0.4265], ["N", 0.6667, 0.8333, 0.4265], ["N", 0.5, 0.0, 0.4265], ["N", 0.6667, 0.3333, 0.4265], ["N", 0.8333, 0.6667, 0.4265], ["N", 0.8333, 0.1667, 0.4265], ["Ga", 0.0, 0.5, 0.384], ["Ga", 0.1667, 0.8333, 0.384], ["Ga", 0.0, 0.0, 0.384], ["Ga", 0.1667, 0.3333, 0.384], ["Ga", 0.3333, 0.6667, 0.384], ["Ga", 0.3333, 0.1667, 0.384], ["Ga", 0.5, 0.5, 0.384], ["Ga", 0.6667, 0.8333, 0.384], ["Ga", 0.5, 0.0, 0.384], ["Ga", 0.6667, 0.3333, 0.384], ["Ga", 0.8333, 0.6667, 0.384], ["Ga", 0.8333, 0.1667, 0.384], ["N", 0.1667, 0.6667, 0.3701], ["N", 0.3333, 1.0, 0.3701], ["N", 0.1667, 0.1667, 0.3701], ["N", 0.3333, 0.5, 0.3701], ["N", 0.5, 0.8333, 0.3701], ["N", 0.5, 0.3333, 0.3701], ["N", 0.6667, 0.6667, 0.3701], ["N", 0.8333, 1.0, 0.3701], ["N", 0.6667, 0.1667, 0.3701], ["N", 0.8333, 0.5, 0.3701], ["N", 0.0, 0.8333, 0.3701], ["N", 1.0, 0.3333, 0.3701], ["H", 0.3333, 1.0, 0.3479], ["H", 0.1667, 0.1667, 0.3479], ["H", 0.3333, 0.5, 0.3479], ["H", 0.5, 0.8333, 0.3479], ["H", 0.6667, 0.6667, 0.3479], ["H", 0.6667, 0.1667, 0.3479], ["H", 0.8333, 0.5, 0.3479], ["H", 0.0, 0.8333, 0.3479], ["H", 1.0, 0.3333, 0.3479], ["Ga", 0.0001, 0.4991, 0.0005], ["Ga", 0.1692, 0.8387, 0.9984], ["Ga", 0.9976, 0.0019, 0.9988], ["Ga", 0.1671, 0.3333, 0.9991], ["Ga", 0.3296, 0.6645, 0.9984], ["Ga", 0.3384, 0.1696, 0.9991], ["Ga", 0.5009, 0.502, 0.0001], ["Ga", 0.6674, 0.8322, 0.9997], ["Ga", 0.4995, 0.0001, 0.0011], ["Ga", 0.6666, 0.3335, 0.001], ["Ga", 0.8342, 0.6668, 0.0012], ["Ga", 0.8326, 0.1639, 0.0008], ["N", 0.1643, 0.6691, 0.0132], ["N", 0.3335, 0.0029, 0.0147], ["N", 0.1694, 0.1674, 0.0124], ["N", 0.3336, 0.5006, 0.0138], ["N", 0.4982, 0.83, 0.0126], ["N", 0.5015, 0.3353, 0.014], ["N", 0.6669, 0.667, 0.0145], ["N", 0.8301, 0.9985, 0.0147], ["N", 0.6668, 0.1664, 0.0145], ["N", 0.8353, 0.5003, 0.0142], ["N", 0.0011, 0.8364, 0.0129], ["N", 0.9995, 0.3319, 0.0142], ["Ga", 0.1667, 0.6676, 0.0558], ["Ga", 0.333, 0.0005, 0.0564], ["Ga", 0.1673, 0.1669, 0.0555], ["Ga", 0.3334, 0.5003, 0.0559], ["Ga", 0.4997, 0.8323, 0.0557], ["Ga", 0.4999, 0.3334, 0.0563], ["Ga", 0.6665, 0.6668, 0.0565], ["Ga", 0.8329, 0.9996, 0.0565], ["Ga", 0.6668, 0.1665, 0.0566], ["Ga", 0.834, 0.5001, 0.0566], ["Ga", 0.0009, 0.8344, 0.0557], ["Ga", 0.0002, 0.3331, 0.0563], ["N", 0.0, 0.5, 0.0704], ["N", 0.1667, 0.8333, 0.0704], ["N", 0.0, 0.0, 0.0704], ["N", 0.1667, 0.3333, 0.0704], ["N", 0.3333, 0.6667, 0.0704], ["N", 0.3333, 0.1667, 0.0704], ["N", 0.5, 0.5, 0.0704], ["N", 0.6667, 0.8333, 0.0704], ["N", 0.5, 0.0, 0.0704], ["N", 0.6667, 0.3333, 0.0704], ["N", 0.8333, 0.6667, 0.0704], ["N", 0.8333, 0.1667, 0.0704], ["Ga", 0.0, 0.5, 0.1129], ["Ga", 0.1667, 0.8333, 0.1129], ["Ga", 0.0, 0.0, 0.1129], ["Ga", 0.1667, 0.3333, 0.1129], ["Ga", 0.3333, 0.6667, 0.1129], ["Ga", 0.3333, 0.1667, 0.1129], ["Ga", 0.5, 0.5, 0.1129], ["Ga", 0.6667, 0.8333, 0.1129], ["Ga", 0.5, 0.0, 0.1129], ["Ga", 0.6667, 0.3333, 0.1129], ["Ga", 0.8333, 0.6667, 0.1129], ["Ga", 0.8333, 0.1667, 0.1129], ["N", 0.1667, 0.6667, 0.1268], ["N", 0.3333, 1.0, 0.1268], ["N", 0.1667, 0.1667, 0.1268], ["N", 0.3333, 0.5, 0.1268], ["N", 0.5, 0.8333, 0.1268], ["N", 0.5, 0.3333, 0.1268], ["N", 0.6667, 0.6667, 0.1268], ["N", 0.8333, 1.0, 0.1268], ["N", 0.6667, 0.1667, 0.1268], ["N", 0.8333, 0.5, 0.1268], ["N", 0.0, 0.8333, 0.1268], ["N", 1.0, 0.3333, 0.1268], ["Ga", 0.1667, 0.6667, 0.1693], ["Ga", 0.3333, 1.0, 0.1693], ["Ga", 0.1667, 0.1667, 0.1693], ["Ga", 0.3333, 0.5, 0.1693], ["Ga", 0.5, 0.8333, 0.1693], ["Ga", 0.5, 0.3333, 0.1693], ["Ga", 0.6667, 0.6667, 0.1693], ["Ga", 0.8333, 1.0, 0.1693], ["Ga", 0.6667, 0.1667, 0.1693], ["Ga", 0.8333, 0.5, 0.1693], ["Ga", 0.0, 0.8333, 0.1693], ["Ga", 1.0, 0.3333, 0.1693], ["N", 0.0, 0.5, 0.1832], ["N", 0.1667, 0.8333, 0.1832], ["N", 0.0, 0.0, 0.1832], ["N", 0.1667, 0.3333, 0.1832], ["N", 0.3333, 0.6667, 0.1832], ["N", 0.3333, 0.1667, 0.1832], ["N", 0.5, 0.5, 0.1832], ["N", 0.6667, 0.8333, 0.1832], ["N", 0.5, 0.0, 0.1832], ["N", 0.6667, 0.3333, 0.1832], ["N", 0.8333, 0.6667, 0.1832], ["N", 0.8333, 0.1667, 0.1832], ["Ga", 0.0, 0.5, 0.2258], ["Ga", 0.1667, 0.8333, 0.2258], ["Ga", 0.0, 0.0, 0.2258], ["Ga", 0.1667, 0.3333, 0.2258], ["Ga", 0.3333, 0.6667, 0.2258], ["Ga", 0.3333, 0.1667, 0.2258], ["Ga", 0.5, 0.5, 0.2258], ["Ga", 0.6667, 0.8333, 0.2258], ["Ga", 0.5, 0.0, 0.2258], ["Ga", 0.6667, 0.3333, 0.2258], ["Ga", 0.8333, 0.6667, 0.2258], ["Ga", 0.8333, 0.1667, 0.2258], ["N", 0.1667, 0.6667, 0.2397], ["N", 0.3333, 1.0, 0.2397], ["N", 0.1667, 0.1667, 0.2397], ["N", 0.3333, 0.5, 0.2397], ["N", 0.5, 0.8333, 0.2397], ["N", 0.5, 0.3333, 0.2397], ["N", 0.6667, 0.6667, 0.2397], ["N", 0.8333, 1.0, 0.2397], ["N", 0.6667, 0.1667, 0.2397], ["N", 0.8333, 0.5, 0.2397], ["N", 0.0, 0.8333, 0.2397], ["N", 1.0, 0.3333, 0.2397], ["H", 0.3333, 1.0, 0.2618], ["H", 0.1667, 0.1667, 0.2618], ["H", 0.3333, 0.5, 0.2618], ["H", 0.5, 0.8333, 0.2618], ["H", 0.6667, 0.6667, 0.2618], ["H", 0.6667, 0.1667, 0.2618], ["H", 0.8333, 0.5, 0.2618], ["H", 0.0, 0.8333, 0.2618], ["H", 1.0, 0.3333, 0.2618], ["O", 0.3066, 0.6423, 0.6493], ["O", 0.6836, 0.8894, 0.8492], ["Ti", 0.8332, 0.2834, 0.7689], ["O", 0.6903, 0.34, 0.961], ["O", 0.2113, 0.3769, 0.7527], ["Ti", 0.9099, 0.7871, 0.7443], ["O", 0.1597, 0.122, 0.8602], ["Ti", 0.1943, 0.8849, 0.7232], ["O", 0.4557, 0.7873, 0.768], ["O", 0.0985, 0.6946, 0.8827], ["O", 0.9537, 0.7926, 0.7062], ["O", 0.3833, 0.9642, 0.7371], ["O", 0.3375, 0.3531, 0.6967], ["O", 0.0282, 0.0092, 0.6487], ["Si", 0.6777, 0.9444, 0.6806], ["O", 0.3786, 0.7101, 0.8768], ["O", 0.6324, 0.8677, 0.6498], ["O", 0.166, 0.3214, 0.6492], ["O", 0.6417, 0.0932, 0.7509], ["O", 0.1974, 0.0172, 0.6983], ["Ti", 0.9792, 0.1337, 0.6695], ["O", 0.4625, 0.0433, 0.9065], ["Ti", 0.7869, 0.0788, 0.8388], ["O", 0.6731, 0.0901, 0.6849], ["O", 0.1215, 0.5142, 0.8442], ["O", 0.1134, 0.1234, 0.7849], ["Si", 0.6239, 0.086, 0.8992], ["O", 0.2612, 0.3323, 0.8145], ["Ti", 0.4923, 0.1488, 0.7577], ["Ti", 0.6531, 0.4755, 0.7805], ["O", 0.9648, 0.8473, 0.8641], ["Ti", 0.5148, 0.7404, 0.8509], ["O", 0.9666, 0.0896, 0.9037], ["O", 0.8516, 0.8388, 0.9171], ["O", 0.5731, 0.8504, 0.7077], ["Si", 0.3749, 0.7258, 0.7981], ["O", 0.0827, 0.8363, 0.7562], ["Ti", 0.3464, 0.1948, 0.6875], ["O", 0.686, 0.8225, 0.9592], ["O", 0.7718, 0.6242, 0.7596], ["O", 0.7462, 0.2475, 0.9083], ["Ti", 0.0294, 0.9755, 0.8944], ["Ti", 0.3468, 0.1698, 0.8809], ["O", 0.6508, 0.4996, 0.8185], ["O", 0.474, 0.0264, 0.6486], ["O", 0.6084, 0.5477, 0.9109], ["Ti", 0.0923, 0.3818, 0.7245], ["O", 0.7026, 0.1221, 0.8111], ["Ti", 0.7135, 0.6893, 0.9399], ["Si", 0.5857, 0.1541, 0.6688], ["O", 0.1963, 0.8826, 0.9594], ["O", 0.8211, 0.6533, 0.9613], ["Ti", 0.1896, 0.5977, 0.8797], ["O", 0.3642, 0.2062, 0.7499], ["Ti", 0.0051, 0.8434, 0.6674], ["Ti", 0.3127, 0.4598, 0.6695], ["O", 0.8814, 0.1733, 0.6463], ["Ti", 0.2802, 0.2888, 0.772], ["O", 0.4694, 0.4381, 0.7811], ["Ti", 0.5048, 0.0473, 0.8291], ["Ti", 0.462, 0.3601, 0.9322], ["Ti", 0.0933, 0.1753, 0.8304], ["O", 0.2074, 0.6381, 0.7939], ["Ti", 0.8168, 0.3133, 0.9434], ["O", 0.9332, 0.3829, 0.7385], ["O", 0.7938, 0.5383, 0.8711], ["O", 0.5076, 0.1897, 0.6957], ["O", 0.1954, 0.5139, 0.6967], ["O", 0.5171, 0.5073, 0.9601], ["O", 0.148, 0.4891, 0.9119], ["O", 0.3222, 0.3072, 0.9092], ["O", 0.4405, 0.3382, 0.8521], ["O", 0.3796, 0.1903, 0.9578], ["Si", 0.944, 0.0535, 0.7792], ["O", 0.6377, 0.0902, 0.8629], ["O", 0.4305, 0.8508, 0.8233], ["O", 0.2137, 0.0277, 0.9057], ["O", 0.8762, 0.9228, 0.7578], ["O", 0.5479, 0.5943, 0.8572], ["O", 0.2813, 0.6349, 0.9598], ["O", 0.4517, 0.0936, 0.794], ["O", 0.0037, 0.6505, 0.823], ["O", 0.0137, 0.5177, 0.651], ["O", 0.0373, 0.2305, 0.7044], ["O", 0.857, 0.7188, 0.649], ["O", 0.1381, 0.8033, 0.6505], ["O", 0.9658, 0.0272, 0.9613], ["Ti", 0.61, 0.4706, 0.8762], ["Ti", 0.5253, 0.9174, 0.7388], ["O", 0.9033, 0.0221, 0.8138], ["O", 0.5333, 0.3009, 0.8979], ["O", 0.4806, 0.0044, 0.962], ["O", 0.9715, 0.2172, 0.8471], ["O", 0.9117, 0.1722, 0.7682], ["Ti", 0.1635, 0.6404, 0.6697], ["Si", 0.0657, 0.5493, 0.814], ["Si", 0.1588, 0.4892, 0.9471], ["O", 0.466, 0.514, 0.6486], ["O", 0.6801, 0.9891, 0.9127], ["O", 0.6751, 0.2963, 0.6503], ["O", 0.8198, 0.1644, 0.9598], ["O", 0.944, 0.414, 0.797], ["O", 0.3933, 0.0786, 0.8515], ["Ti", 0.4587, 0.463, 0.8244], ["O", 0.3372, 0.1878, 0.6499], ["O", 0.1754, 0.7394, 0.7047], ["O", 0.8361, 0.9799, 0.6879], ["Ti", 0.3513, 0.0138, 0.9414], ["Ti", 0.8366, 0.9985, 0.9339], ["Ti", 0.9605, 0.6852, 0.8594], ["O", 0.0004, 0.4683, 0.9583], ["O", 0.6672, 0.3229, 0.7677], ["O", 0.1652, 0.3572, 0.9599], ["O", 0.4325, 0.6324, 0.8149]]}, "structure_after_r2scan": {"lattice_angstrom": [[9.567, 5.524, 0.0], [-9.567, 5.524, 0.0], [0.0, 0.0, 46.014]], "sites_fractional": [["Ga", 0.9987, 0.5002, 0.6106], ["Ga", 0.1656, 0.8312, 0.6094], ["Ga", 0.0019, 0.0002, 0.6075], ["Ga", 0.1651, 0.3325, 0.6086], ["Ga", 0.3322, 0.6647, 0.6089], ["Ga", 0.3338, 0.1678, 0.6099], ["Ga", 0.4978, 0.5007, 0.61], ["Ga", 0.6626, 0.8368, 0.612], ["Ga", 0.497, 0.0003, 0.6102], ["Ga", 0.6675, 0.3284, 0.6115], ["Ga", 0.8318, 0.6688, 0.6097], ["Ga", 0.8351, 0.1667, 0.6081], ["N", 0.1654, 0.6659, 0.5956], ["N", 0.3295, 0.9995, 0.5959], ["N", 0.1676, 0.1677, 0.5951], ["N", 0.3311, 0.4987, 0.5949], ["N", 0.4965, 0.8334, 0.5961], ["N", 0.5032, 0.335, 0.5969], ["N", 0.6647, 0.67, 0.5972], ["N", 0.8325, 0.9968, 0.5958], ["N", 0.6672, 0.1636, 0.5954], ["N", 0.8312, 0.5, 0.5973], ["N", 0.0004, 0.8329, 0.5951], ["N", 0.0004, 0.3365, 0.5954], ["Ga", 0.1665, 0.6665, 0.5534], ["Ga", 0.3327, 0.9999, 0.5536], ["Ga", 0.1674, 0.1671, 0.553], ["Ga", 0.3331, 0.4999, 0.553], ["Ga", 0.4998, 0.8337, 0.5537], ["Ga", 0.5009, 0.3338, 0.5541], ["Ga", 0.6663, 0.6677, 0.5541], ["Ga", 0.8325, 0.9989, 0.5534], ["Ga", 0.6664, 0.1662, 0.5534], ["Ga", 0.8328, 0.4997, 0.5542], ["Ga", 0.0004, 0.8331, 0.553], ["Ga", 0.0004, 0.3344, 0.5532], ["N", 0.0, 0.5, 0.5394], ["N", 0.1667, 0.8333, 0.5394], ["N", 0.0, 0.0, 0.5394], ["N", 0.1667, 0.3333, 0.5394], ["N", 0.3333, 0.6667, 0.5394], ["N", 0.3333, 0.1667, 0.5394], ["N", 0.5, 0.5, 0.5394], ["N", 0.6667, 0.8333, 0.5394], ["N", 0.5, 0.0, 0.5394], ["N", 0.6667, 0.3333, 0.5394], ["N", 0.8333, 0.6667, 0.5394], ["N", 0.8333, 0.1667, 0.5394], ["Ga", 0.0, 0.5, 0.4969], ["Ga", 0.1667, 0.8333, 0.4969], ["Ga", 0.0, 0.0, 0.4969], ["Ga", 0.1667, 0.3333, 0.4969], ["Ga", 0.3333, 0.6667, 0.4969], ["Ga", 0.3333, 0.1667, 0.4969], ["Ga", 0.5, 0.5, 0.4969], ["Ga", 0.6667, 0.8333, 0.4969], ["Ga", 0.5, 0.0, 0.4969], ["Ga", 0.6667, 0.3333, 0.4969], ["Ga", 0.8333, 0.6667, 0.4969], ["Ga", 0.8333, 0.1667, 0.4969], ["N", 0.1667, 0.6667, 0.483], ["N", 0.3333, 1.0, 0.483], ["N", 0.1667, 0.1667, 0.483], ["N", 0.3333, 0.5, 0.483], ["N", 0.5, 0.8333, 0.483], ["N", 0.5, 0.3333, 0.483], ["N", 0.6667, 0.6667, 0.483], ["N", 0.8333, 1.0, 0.483], ["N", 0.6667, 0.1667, 0.483], ["N", 0.8333, 0.5, 0.483], ["N", 0.0, 0.8333, 0.483], ["N", 1.0, 0.3333, 0.483], ["Ga", 0.1667, 0.6667, 0.4404], ["Ga", 0.3333, 1.0, 0.4404], ["Ga", 0.1667, 0.1667, 0.4404], ["Ga", 0.3333, 0.5, 0.4404], ["Ga", 0.5, 0.8333, 0.4404], ["Ga", 0.5, 0.3333, 0.4404], ["Ga", 0.6667, 0.6667, 0.4404], ["Ga", 0.8333, 1.0, 0.4404], ["Ga", 0.6667, 0.1667, 0.4404], ["Ga", 0.8333, 0.5, 0.4404], ["Ga", 0.0, 0.8333, 0.4404], ["Ga", 1.0, 0.3333, 0.4404], ["N", 0.0, 0.5, 0.4265], ["N", 0.1667, 0.8333, 0.4265], ["N", 0.0, 0.0, 0.4265], ["N", 0.1667, 0.3333, 0.4265], ["N", 0.3333, 0.6667, 0.4265], ["N", 0.3333, 0.1667, 0.4265], ["N", 0.5, 0.5, 0.4265], ["N", 0.6667, 0.8333, 0.4265], ["N", 0.5, 0.0, 0.4265], ["N", 0.6667, 0.3333, 0.4265], ["N", 0.8333, 0.6667, 0.4265], ["N", 0.8333, 0.1667, 0.4265], ["Ga", 0.0, 0.5, 0.384], ["Ga", 0.1667, 0.8333, 0.384], ["Ga", 0.0, 0.0, 0.384], ["Ga", 0.1667, 0.3333, 0.384], ["Ga", 0.3333, 0.6667, 0.384], ["Ga", 0.3333, 0.1667, 0.384], ["Ga", 0.5, 0.5, 0.384], ["Ga", 0.6667, 0.8333, 0.384], ["Ga", 0.5, 0.0, 0.384], ["Ga", 0.6667, 0.3333, 0.384], ["Ga", 0.8333, 0.6667, 0.384], ["Ga", 0.8333, 0.1667, 0.384], ["N", 0.1667, 0.6667, 0.3701], ["N", 0.3333, 1.0, 0.3701], ["N", 0.1667, 0.1667, 0.3701], ["N", 0.3333, 0.5, 0.3701], ["N", 0.5, 0.8333, 0.3701], ["N", 0.5, 0.3333, 0.3701], ["N", 0.6667, 0.6667, 0.3701], ["N", 0.8333, 1.0, 0.3701], ["N", 0.6667, 0.1667, 0.3701], ["N", 0.8333, 0.5, 0.3701], ["N", 0.0, 0.8333, 0.3701], ["N", 1.0, 0.3333, 0.3701], ["H", 0.3333, 1.0, 0.3479], ["H", 0.1667, 0.1667, 0.3479], ["H", 0.3333, 0.5, 0.3479], ["H", 0.5, 0.8333, 0.3479], ["H", 0.6667, 0.6667, 0.3479], ["H", 0.6667, 0.1667, 0.3479], ["H", 0.8333, 0.5, 0.3479], ["H", 0.0, 0.8333, 0.3479], ["H", 1.0, 0.3333, 0.3479], ["Ga", 0.0019, 0.499, 0.0005], ["Ga", 0.1716, 0.839, 0.998], ["Ga", 0.0, 0.0023, 0.999], ["Ga", 0.1688, 0.3337, 0.9993], ["Ga", 0.331, 0.6644, 0.9986], ["Ga", 0.3402, 0.1702, 0.9986], ["Ga", 0.502, 0.5014, 0.0004], ["Ga", 0.6688, 0.8319, 0.0003], ["Ga", 0.5013, 0.0009, 0.0017], ["Ga", 0.6696, 0.3331, 0.0014], ["Ga", 0.8359, 0.6659, 0.0018], ["Ga", 0.8339, 0.1636, 0.0012], ["N", 0.1661, 0.6693, 0.0131], ["N", 0.3347, 0.0037, 0.0145], ["N", 0.1713, 0.1679, 0.0123], ["N", 0.3354, 0.5009, 0.0139], ["N", 0.4995, 0.8302, 0.0127], ["N", 0.5035, 0.335, 0.0138], ["N", 0.6685, 0.6666, 0.0147], ["N", 0.8325, 0.9984, 0.0147], ["N", 0.6691, 0.1665, 0.0149], ["N", 0.8375, 0.4999, 0.0145], ["N", 0.0032, 0.8363, 0.0127], ["N", 0.0012, 0.3319, 0.0142], ["Ga", 0.1667, 0.6676, 0.0558], ["Ga", 0.3329, 0.0007, 0.0564], ["Ga", 0.1677, 0.167, 0.0555], ["Ga", 0.3336, 0.5003, 0.0561], ["Ga", 0.4996, 0.8323, 0.0559], ["Ga", 0.4999, 0.3332, 0.0563], ["Ga", 0.6665, 0.6666, 0.0567], ["Ga", 0.8332, 0.9997, 0.0567], ["Ga", 0.6671, 0.1666, 0.0569], ["Ga", 0.8343, 0.5, 0.0568], ["Ga", 0.0013, 0.8344, 0.0557], ["Ga", 0.0004, 0.3331, 0.0564], ["N", 0.0, 0.5, 0.0704], ["N", 0.1667, 0.8333, 0.0704], ["N", 0.0, 0.0, 0.0704], ["N", 0.1667, 0.3333, 0.0704], ["N", 0.3333, 0.6667, 0.0704], ["N", 0.3333, 0.1667, 0.0704], ["N", 0.5, 0.5, 0.0704], ["N", 0.6667, 0.8333, 0.0704], ["N", 0.5, 0.0, 0.0704], ["N", 0.6667, 0.3333, 0.0704], ["N", 0.8333, 0.6667, 0.0704], ["N", 0.8333, 0.1667, 0.0704], ["Ga", 0.0, 0.5, 0.1129], ["Ga", 0.1667, 0.8333, 0.1129], ["Ga", 0.0, 0.0, 0.1129], ["Ga", 0.1667, 0.3333, 0.1129], ["Ga", 0.3333, 0.6667, 0.1129], ["Ga", 0.3333, 0.1667, 0.1129], ["Ga", 0.5, 0.5, 0.1129], ["Ga", 0.6667, 0.8333, 0.1129], ["Ga", 0.5, 0.0, 0.1129], ["Ga", 0.6667, 0.3333, 0.1129], ["Ga", 0.8333, 0.6667, 0.1129], ["Ga", 0.8333, 0.1667, 0.1129], ["N", 0.1667, 0.6667, 0.1268], ["N", 0.3333, 1.0, 0.1268], ["N", 0.1667, 0.1667, 0.1268], ["N", 0.3333, 0.5, 0.1268], ["N", 0.5, 0.8333, 0.1268], ["N", 0.5, 0.3333, 0.1268], ["N", 0.6667, 0.6667, 0.1268], ["N", 0.8333, 1.0, 0.1268], ["N", 0.6667, 0.1667, 0.1268], ["N", 0.8333, 0.5, 0.1268], ["N", 0.0, 0.8333, 0.1268], ["N", 1.0, 0.3333, 0.1268], ["Ga", 0.1667, 0.6667, 0.1693], ["Ga", 0.3333, 1.0, 0.1693], ["Ga", 0.1667, 0.1667, 0.1693], ["Ga", 0.3333, 0.5, 0.1693], ["Ga", 0.5, 0.8333, 0.1693], ["Ga", 0.5, 0.3333, 0.1693], ["Ga", 0.6667, 0.6667, 0.1693], ["Ga", 0.8333, 1.0, 0.1693], ["Ga", 0.6667, 0.1667, 0.1693], ["Ga", 0.8333, 0.5, 0.1693], ["Ga", 0.0, 0.8333, 0.1693], ["Ga", 1.0, 0.3333, 0.1693], ["N", 0.0, 0.5, 0.1832], ["N", 0.1667, 0.8333, 0.1832], ["N", 0.0, 0.0, 0.1832], ["N", 0.1667, 0.3333, 0.1832], ["N", 0.3333, 0.6667, 0.1832], ["N", 0.3333, 0.1667, 0.1832], ["N", 0.5, 0.5, 0.1832], ["N", 0.6667, 0.8333, 0.1832], ["N", 0.5, 0.0, 0.1832], ["N", 0.6667, 0.3333, 0.1832], ["N", 0.8333, 0.6667, 0.1832], ["N", 0.8333, 0.1667, 0.1832], ["Ga", 0.0, 0.5, 0.2258], ["Ga", 0.1667, 0.8333, 0.2258], ["Ga", 0.0, 0.0, 0.2258], ["Ga", 0.1667, 0.3333, 0.2258], ["Ga", 0.3333, 0.6667, 0.2258], ["Ga", 0.3333, 0.1667, 0.2258], ["Ga", 0.5, 0.5, 0.2258], ["Ga", 0.6667, 0.8333, 0.2258], ["Ga", 0.5, 0.0, 0.2258], ["Ga", 0.6667, 0.3333, 0.2258], ["Ga", 0.8333, 0.6667, 0.2258], ["Ga", 0.8333, 0.1667, 0.2258], ["N", 0.1667, 0.6667, 0.2397], ["N", 0.3333, 1.0, 0.2397], ["N", 0.1667, 0.1667, 0.2397], ["N", 0.3333, 0.5, 0.2397], ["N", 0.5, 0.8333, 0.2397], ["N", 0.5, 0.3333, 0.2397], ["N", 0.6667, 0.6667, 0.2397], ["N", 0.8333, 1.0, 0.2397], ["N", 0.6667, 0.1667, 0.2397], ["N", 0.8333, 0.5, 0.2397], ["N", 0.0, 0.8333, 0.2397], ["N", 1.0, 0.3333, 0.2397], ["H", 0.3333, 1.0, 0.2618], ["H", 0.1667, 0.1667, 0.2618], ["H", 0.3333, 0.5, 0.2618], ["H", 0.5, 0.8333, 0.2618], ["H", 0.6667, 0.6667, 0.2618], ["H", 0.6667, 0.1667, 0.2618], ["H", 0.8333, 0.5, 0.2618], ["H", 0.0, 0.8333, 0.2618], ["H", 1.0, 0.3333, 0.2618], ["O", 0.3084, 0.6436, 0.6493], ["O", 0.692, 0.8875, 0.8493], ["Ti", 0.8386, 0.2848, 0.7695], ["O", 0.6986, 0.3355, 0.9618], ["O", 0.2166, 0.3817, 0.7523], ["Ti", 0.9194, 0.7896, 0.7441], ["O", 0.1715, 0.1292, 0.8572], ["Ti", 0.2032, 0.8878, 0.7232], ["O", 0.4652, 0.7925, 0.769], ["O", 0.0996, 0.6901, 0.8832], ["O", 0.9609, 0.7936, 0.706], ["O", 0.3912, 0.9672, 0.7379], ["O", 0.3407, 0.3515, 0.697], ["O", 0.0292, 0.0064, 0.6487], ["Si", 0.681, 0.9436, 0.6809], ["O", 0.3857, 0.711, 0.8779], ["O", 0.637, 0.866, 0.6501], ["O", 0.1677, 0.3205, 0.6493], ["O", 0.6487, 0.0949, 0.7519], ["O", 0.2052, 0.0208, 0.6992], ["Ti", 0.9819, 0.1316, 0.6697], ["O", 0.4647, 0.0267, 0.9075], ["Ti", 0.7943, 0.0795, 0.8392], ["O", 0.6768, 0.0895, 0.6851], ["O", 0.1326, 0.5152, 0.8446], ["O", 0.1199, 0.1285, 0.7842], ["Si", 0.6261, 0.0764, 0.9001], ["O", 0.2714, 0.3387, 0.8134], ["Ti", 0.4977, 0.1481, 0.7597], ["Ti", 0.6589, 0.4785, 0.7791], ["O", 0.9683, 0.8419, 0.8646], ["Ti", 0.5226, 0.7414, 0.8518], ["O", 0.9635, 0.0726, 0.9029], ["O", 0.8511, 0.8251, 0.9187], ["O", 0.5774, 0.8504, 0.7081], ["Si", 0.3832, 0.7298, 0.799], ["O", 0.0918, 0.8403, 0.7561], ["Ti", 0.352, 0.1954, 0.6871], ["O", 0.6872, 0.8185, 0.9599], ["O", 0.7844, 0.6231, 0.7582], ["O", 0.7443, 0.2388, 0.909], ["Ti", 0.019, 0.9507, 0.8977], ["Ti", 0.3358, 0.17, 0.8797], ["O", 0.6611, 0.5082, 0.8168], ["O", 0.4792, 0.026, 0.6486], ["O", 0.6044, 0.5438, 0.911], ["Ti", 0.0934, 0.3805, 0.7245], ["O", 0.7089, 0.1258, 0.8125], ["Ti", 0.7027, 0.6745, 0.9419], ["Si", 0.5907, 0.1544, 0.6686], ["O", 0.2033, 0.8805, 0.9589], ["O", 0.8167, 0.6432, 0.962], ["Ti", 0.1965, 0.5986, 0.8802], ["O", 0.3738, 0.2098, 0.7516], ["Ti", 0.0044, 0.8391, 0.6668], ["Ti", 0.3143, 0.4565, 0.6699], ["O", 0.8838, 0.1707, 0.6465], ["Ti", 0.2879, 0.2957, 0.7719], ["O", 0.4776, 0.4475, 0.7802], ["Ti", 0.5105, 0.0474, 0.831], ["Ti", 0.4525, 0.3571, 0.9311], ["Ti", 0.1003, 0.1826, 0.8291], ["O", 0.216, 0.641, 0.7945], ["Ti", 0.8214, 0.3077, 0.9437], ["O", 0.9353, 0.3828, 0.7386], ["O", 0.7932, 0.5298, 0.8714], ["O", 0.5131, 0.1917, 0.6951], ["O", 0.195, 0.5107, 0.6964], ["O", 0.52, 0.5087, 0.9603], ["O", 0.1506, 0.4863, 0.9119], ["O", 0.3154, 0.309, 0.9074], ["O", 0.4513, 0.3416, 0.851], ["O", 0.3781, 0.1907, 0.957], ["Si", 0.9499, 0.0548, 0.7791], ["O", 0.6416, 0.0826, 0.864], ["O", 0.4358, 0.8512, 0.8246], ["O", 0.2157, 0.0269, 0.9048], ["O", 0.8811, 0.9216, 0.7583], ["O", 0.5554, 0.5939, 0.8573], ["O", 0.2856, 0.6343, 0.9598], ["O", 0.4559, 0.0914, 0.7956], ["O", 0.0084, 0.6471, 0.8234], ["O", 0.0159, 0.5184, 0.6508], ["O", 0.0398, 0.2282, 0.7049], ["O", 0.8559, 0.7132, 0.649], ["O", 0.1396, 0.8039, 0.6504], ["O", 0.971, 0.021, 0.9608], ["Ti", 0.6098, 0.4653, 0.8768], ["Ti", 0.5331, 0.9205, 0.7393], ["O", 0.9107, 0.0254, 0.8137], ["O", 0.5249, 0.2937, 0.8994], ["O", 0.4906, 0.014, 0.9627], ["O", 0.9773, 0.22, 0.8471], ["O", 0.9157, 0.172, 0.7681], ["Ti", 0.1657, 0.6382, 0.6698], ["Si", 0.0748, 0.5495, 0.8145], ["Si", 0.1626, 0.4884, 0.9472], ["O", 0.4665, 0.5121, 0.6487], ["O", 0.6842, 0.9802, 0.9133], ["O", 0.6806, 0.2959, 0.65], ["O", 0.8239, 0.159, 0.9601], ["O", 0.9551, 0.4136, 0.7974], ["O", 0.4013, 0.0806, 0.8534], ["Ti", 0.4703, 0.4697, 0.8235], ["O", 0.3386, 0.1861, 0.6496], ["O", 0.1843, 0.7422, 0.7046], ["O", 0.8397, 0.9789, 0.6884], ["Ti", 0.3591, 0.0145, 0.9413], ["Ti", 0.836, 0.9881, 0.9348], ["Ti", 0.9611, 0.6777, 0.8597], ["O", 0.0043, 0.4657, 0.9585], ["O", 0.6728, 0.3228, 0.7689], ["O", 0.1715, 0.3572, 0.9599], ["O", 0.4421, 0.6365, 0.8155]]}, "definitions": "The barrier for holes is the channel's valence edge less the insulator's, and that for electrons is the insulator's conduction edge less the channel's. By our own rule, the glass's valence edge passes over one filled level for every 20 anions, which in oxides usually puts it 0.2 to 0.7 eV under the highest, and with nitrogen can put it further. Its conduction edge passes over up to as many empty levels that are spread over fewer than ten atoms.", "notes_on_the_results": {"known_limit": "Against 12 measured cases on GaN and SiC, ten of this method's conduction edges were within about 0.8 eV, as often high as low. MgO's was about 3 eV too low, and that of an oxide of Al and Ti 1.5 eV too high. So a change in the barrier for electrons between insulators was no better than predicting none. "}, "run_times": ["r²SCAN and HSE06 on the channel's crystal (4 atoms): 11 s on 16 vCPUs (Intel Xeon).", "melt, quench and vibrations of the glass with PET-MAD, 6 runs (105 atoms): 2,420 to 3,205 s each on 4 vCPUs (AMD EPYC).", "r²SCAN relaxation of the glass in the DFT code, 6 runs (105 atoms): 201 to 1,240 s each on 16 vCPUs (AMD EPYC, Intel Xeon).", "levels of the glass in the DFT code, once with HSE06 and twice with dielectric-dependent PBE0, 6 runs (105 atoms): 332 to 901 s each on 16 vCPUs (AMD EPYC, Intel Xeon).", "melt and quench of the insulator on the channel with PET-MAD, 10 runs (282 atoms): 708 to 1,618 s each on 16 vCPUs (AMD EPYC, Intel Xeon).", "r²SCAN relaxation of the stack in the DFT code, 10 runs (372 atoms): 332 to 1,210 s each on 16 vCPUs (AMD EPYC, Intel Xeon)."]}